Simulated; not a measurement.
{"title": "Diffusion of Ru through hexagonal VN, by N vacancies", "series": ["Guests in hexagonal VN, on the N site", "Ru in conducting nitrides, on a non-metal's site"], "method": "Plane-wave PAW DFT in our DFT code, in a neutral periodic cell of the ideal crystal, of fixed size, at 0 K, with no zero-point energy or spin–orbit coupling. The learned potential PET-OMat-S 1.0 proposed starting structures, and gives none of the values. r²SCAN relaxed them with quicker settings: a 2×2×2 k-mesh, a smearing of 0.2 eV, coarser grids, larger cores for a host's late metals, and plane waves that fade out around 390 eV. r²SCAN's energies are single points at those structures, on a 6×6×6 mesh (interpolated from a coarser one) with that cutoff at 510 eV and a search for lower electronic and magnetic states, and are extrapolated from a smearing of 0.1 eV to none. PBEsol, RPBE and optB86b-vdW gave single points on the coarse mesh, with spin only where r²SCAN has moments and with those structures stretched to each one's own lattice, and take r²SCAN's correction for the mesh. ", "search": "The potential found 11 forms and tried 78 paths between them. r²SCAN then made 15 relaxations, screened the saddles that could matter by single points, and made 5 climbing-image elastic bands, from bent starts. No saddle's vibrations were calculated. The search allows one vacancy, within 4.8 Å of the guest, and at most one host atom on a wrong site, so it leaves out clusters of vacancies. This is diffusion through the perfect lattice, while in a real film grain boundaries are often much faster.", "definitions": "The migration barrier is the highest saddle of the lowest path found on which the guest can travel without end, over the defect's lowest form. The pair has to travel as a whole, so the vacancy must also get round the guest, or leave it and come back. A binding energy is positive where the two attract. The activation energies are the highest saddle over the lone guest on its site, with and without the cost of making the vacancy, and hold at low temperature while few guests are paired. But where a vacancy costs less than the binding energy, most guests on these sites are paired in equilibrium, so the one with equilibrium vacancies counts from the pair, and equals the migration barrier. Clusters aren't allowed for. A guest that prefers another sort of site has to pay that difference too. A removed host atom goes to a reservoir at either of two limits. Each is where the host meets that pure element (body-centred cubic V; N₂ gas) or, if that comes first, where the other element's vacancies cost nothing. Each method has its own limits, which are named as in r²SCAN. These are outer bounds, which ignore antisites, the host's other compounds and any that the guest would form. A relaxation volume is by how much the defect would swell the crystal at a fixed shape (which the bulk modulus also assumes), and directions are on the conventional cell's three axes.", "known_errors": "Against measurements, the main method's activation energies with equilibrium vacancies, taken at a pure element's chemical potential or midway between the two and not at these records' narrower limits, were 51% off on average (2.25 eV, and at worst 101% too high, for Mo in MoSi₂) for 10 cases in TiC, ZrC, NbC, NiAl, MoSi₂, TiSi₂, CoSi₂ and TiN, and 9 were too high. That misses our mark for the values. The other functionals erred alike. The cell's size and the search's limits explain a part. The rest, which wasn't tested, is probably that real samples are off stoichiometry, and diffuse by clusters of defects or along boundaries. So diffusion in a real film may be many decades faster. The barrier wasn't checked apart from the other terms. In tests, a final mesh 1.6 times as dense moved 9 barriers by 0.01 eV on average (0.4% of their size, and 0.03 eV at most), and 21 vacancies' formation energies by 0.03 eV on average (1.4% of their size, and 0.13 eV at most). Cells of twice the size moved 14 barriers by 0.09 eV on average (3.0% of their size, and 0.39 eV at most), and 12 vacancies' formation energies by 0.07 eV on average (2.3% of their size, and 0.29 eV at most). VASP in our DFT code's place moved 7 barriers by 0.01 eV on average (0.3% of their size, and 0.02 eV at most), and 4 vacancies' formation energies by 0.01 eV on average (0.3% of their size, and 0.02 eV at most). The search can miss a lower path or form. Of 53 routes that a test searched again, twice as hard and with other potentials, 4 ended with a saddle or a resting form over 0.1 eV lower, and 2 with one that much higher, by up to 23% of the barrier. Binding energies are less sure in proportion. The denser mesh moved 7 of them by 0.03 eV on average (9% of their size, and 0.06 eV at most), and the larger cells moved 10 by 0.04 eV (10%, and 0.14 eV at most).", "doubts": ["Some of these results are doubtful; see the notes after them."], "host": {"name": "hexagonal VN", "structure": "WC type", "space_group": "P-6m2 (187)", "r²SCAN lattice constants, Å": [2.728, 2.728, 2.633], "r²SCAN bulk modulus, GPa": 359, "supercell": "128 sites, at least 10.53 Å from their images", "formation energy, eV per atom": {"r²SCAN": -1.35, "PBEsol": -1.38, "RPBE": -0.97, "optB86b-vdW": -1.37}, "r²SCAN mean Bader charges, e": {"V": 1.49, "N": -1.49}, "r²SCAN chemical potentials, in eV from the pure elements'": {"V-rich": {"V": 0.0, "N": -2.71}, "N-rich": {"V": -2.71, "N": 0.0}}}, "values": {"migration barrier, eV": {"r²SCAN": 3.74, "PBEsol": 3.64, "RPBE": 3.38, "optB86b-vdW": 3.62}, "vacancy's formation energy, eV": {"against pure N": {"r²SCAN": 3.87, "PBEsol": 3.91, "RPBE": 2.97, "optB86b-vdW": 3.9}, "V-rich": {"r²SCAN": 1.16, "PBEsol": 1.15, "RPBE": 1.02, "optB86b-vdW": 1.16}, "N-rich": {"r²SCAN": 3.87, "PBEsol": 3.91, "RPBE": 2.97, "optB86b-vdW": 3.9}}, "activation energy with equilibrium vacancies, eV": {"V-rich": {"r²SCAN": 3.74, "PBEsol": 3.64, "RPBE": 3.38, "optB86b-vdW": 3.62}, "N-rich": {"r²SCAN": 6.07, "PBEsol": 6.02, "RPBE": 4.94, "optB86b-vdW": 5.98}}, "binding energy of the lowest pair, eV": {"r²SCAN": 1.54, "PBEsol": 1.52, "RPBE": 1.41, "optB86b-vdW": 1.54}, "activation energy at a fixed concentration of vacancies, eV": {"r²SCAN": 2.2, "PBEsol": 2.12, "RPBE": 1.97, "optB86b-vdW": 2.08}, "directions": "That barrier is for travel within the (0 0 1) plane or any equivalent. No way in all three dimensions was established. A vacancy that goes further than 4.8 Å from the guest wasn't tried, and might open more directions at that barrier.", "agreement": "r²SCAN, PBEsol, RPBE and optB86b-vdW put the migration barrier from 3.38 to 3.74 eV, a spread of 10% of r²SCAN's value."}, "rates": {"about": "Each is log₁₀ of a rate in s⁻¹, as ν exp(−E/kT) with that functional's energy. ν is 12 THz, the frequency in a sine-shaped well of the limiting hop's r²SCAN height, length and mass. That leaves out the entropy and the number of equivalent hops, which can add two or more decades, and an error of 0.1 eV is 0.75 decades at 400 °C.", "one pair's passages over the highest saddle": {"100 °C": {"r²SCAN": -37.4, "PBEsol": -36.1, "RPBE": -32.6, "optB86b-vdW": -35.8}, "400 °C": {"r²SCAN": -14.9, "PBEsol": -14.2, "RPBE": -12.2, "optB86b-vdW": -14.0}, "800 °C": {"r²SCAN": -4.5, "PBEsol": -4.0, "RPBE": -2.8, "optB86b-vdW": -3.9}}}, "the lowest form, in r²SCAN": {"form": "The guest lies off the sites, 0.79 Å from the nearest. Empty or shared sites: N (0.8 Å from the guest), V (1.3 Å from the guest), N (3.1 Å from the guest). An atom of V (2.3 Å from the guest) lies off the sites, 1.94 Å from an atom of N.", "guest's nearest atoms' distances, Å": {"V": [2.22, 2.26, 2.27, 2.28, 2.67, 2.68], "N": [2.27, 2.31, 2.34, 2.84, 2.88]}, "guest's Bader charge, e": -0.48, "guest's Bader volume, Å³": 14.7, "guest's moment, μB": 0.0, "relaxation volume, Å³": 11.4, "atoms around the guest (x y z from it, Å)": "V 0.02 -1.08 -1.94; V -1.44 1.50 0.88; V 0.38 -1.68 1.48; N 0.02 0.61 2.19; V 1.47 1.51 0.87; N -1.36 -1.79 -0.53; N 1.41 -1.80 -0.46; V -1.37 1.41 -1.81; V 1.40 1.41 -1.81; N -2.73 0.63 -0.50; N 2.76 0.64 -0.51; V -2.70 -0.97 0.81; V 2.79 -0.95 0.78; N 0.01 0.60 -3.10; N -1.41 -1.77 2.22; N -1.35 2.96 -0.49; N 1.39 2.97 -0.49; V -2.72 -0.97 -1.81; V 2.75 -0.97 -1.81"}, "the highest saddle, in r²SCAN": {"on a hop in which": "an atom of N moves 2.77 Å", "that atom's nearest atoms' distances, Å": {"V": [1.88, 1.89, 2.17, 2.17, 2.31, 2.31], "N": [2.16], "Ru": [2.38]}, "guest's nearest atoms' distances, Å": {"N": [2.11, 2.38], "V": [2.15, 2.15, 2.21, 2.21, 2.68, 2.68]}, "guest's Bader charge, e": -0.79, "guest's Bader volume, Å³": 15.4, "guest's moment, μB": 0.0, "relaxation volume, Å³": 16.7, "atoms around the guest (x y z from it, Å)": "N -1.47 1.52 0.00; V 1.45 -0.12 -1.58; V 1.45 -0.12 1.58; V -1.68 -0.10 -1.43; V -1.67 -0.10 1.44; N 2.35 0.38 0.00; V -0.15 2.33 -1.33; V -0.15 2.32 1.33; V -0.10 -2.44 -1.33; V -0.10 -2.44 1.33; N -0.12 -0.91 -2.68; N -0.12 -0.91 2.69; N -2.90 -0.88 0.00; N 1.27 1.51 -2.63; N 1.27 1.51 2.64; N -1.50 1.49 -2.66; N -1.50 1.49 2.67; N 1.27 -3.19 0.00"}, "path": {"about": "Energies here are r²SCAN's with the quicker settings, over form A, which is the lowest with the final ones. These hops can be repeated without end, and each round advances the guest by 2.36 Å along [1 2 0] on average.", "forms": {"A": {"energy, eV": 0.0, "form": "The guest lies off the sites, 0.79 Å from the nearest. Empty or shared sites: N (0.8 Å from the guest), V (1.3 Å from the guest), N (3.1 Å from the guest). An atom of V (2.3 Å from the guest) lies off the sites, 1.94 Å from an atom of N."}, "B": {"energy, eV": 0.3, "form": "The guest lies off the sites, 0.94 Å from the nearest. Empty sites: N (0.9 Å from the guest), N (1.9 Å from the guest)."}, "C": {"energy, eV": 0.89, "form": "The guest is on a site of N, 0.54 Å from its centre. Empty site: N (2.4 Å from the guest)."}, "D": {"energy, eV": 1.25, "form": "The guest lies off the sites, 0.81 Å from the nearest. Empty sites: N (0.8 Å from the guest), N (2.8 Å from the guest)."}}, "hops": [{"from": "B", "to": "B", "in which": "an atom of N moves 2.77 Å", "top, eV": null, "note": "Its top wasn't converged in DFT, but was judged to lie below the highest."}, {"from": "B", "to": "C", "in which": "the guest moves 1.81 Å", "top, eV": null, "note": "Its top wasn't converged in DFT, but was judged to lie below the highest."}, {"from": "C", "to": "D", "in which": "the guest moves 0.81 Å", "top, eV": null, "note": "Its top wasn't converged in DFT, but was judged to lie below the highest."}, {"from": "D", "to": "B", "in which": "an atom of N moves 2.77 Å", "top, eV": 3.75}]}, "notes_on_the_results": {"doubts": ["A host atom's hop limits the path, and atoms can take wrong sites well under its top. Cycles with two host atoms on wrong sites weren't tried, so the barrier is an upper bound.", "The search stopped with hops still untried that might give a lower path.", "The host's atoms are arranged otherwise in the lowest pair than round the lone vacancy. The other methods take r²SCAN's choice for each, which may itself make their binding energies differ."]}, "run_times": ["r²SCAN relaxation of the perfect supercell, in our DFT code (128 atoms): 50 s on 16 vCPUs (AMD EPYC).", "r²SCAN single points at the full cutoff, on the fine mesh with a search for lower electronic states, and on the coarse mesh, in our DFT code, 5 runs (127 to 128 atoms): 336 to 2,406 s each on 32 vCPUs (AMD EPYC, Intel Xeon).", "single points in PBEsol, RPBE, optB86b-vdW, in our DFT code, 4 runs (127 to 128 atoms): 97 to 2,770 s each on 8 vCPUs (AMD EPYC, Intel Xeon).", "relaxations of a reference crystal or molecule in each functional, in our DFT code, 8 runs (1 to 2 atoms): 8 to 26 s each on 8 vCPUs (AMD EPYC).", "a search for forms and paths with the learned potential PET-OMat-S 1.0, which only proposes structures (127 atoms): 1,210 s on 8 vCPUs (AMD EPYC).", "a stretch of the search for the lowest path, which is many r²SCAN relaxations and elastic bands, in our DFT code, 6 runs (127 atoms): 4 to 9,108 s each on 16 vCPUs (AMD EPYC, Intel Xeon).", "single points in HSE06, in our DFT code (127 atoms): 325 s on one H100.", "a search for single sites' forms with the learned potential PET-OMat-S 1.0, which only proposes structures, 2 runs (127 to 128 atoms): 137 to 530 s each on 4 vCPUs (AMD EPYC).", "r²SCAN relaxations of one site, in our DFT code, 2 runs (127 to 128 atoms): 49 to 296 s each on 8 vCPUs (AMD EPYC, Intel Xeon)."]}